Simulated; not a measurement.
{"formula": "MgCo2F6", "space_group": "R3", "property": "altermagnetism and spin splitting", "method": {"name": "r²SCAN+U (U = 2.3 eV on Co)", "program": "dft", "known_error": "Its classing of a given order agreed with a second analysis for all 137 antiferromagnets in our tests, so it is as sure as the calculated order and structure."}, "notes": ["The remaining notes are on the crystal's structure and ground state.", "In our tests on five chlorides and bromides, the gap in r²SCAN with a U was up to 1.5 eV too narrow. We have tested no fluoride, whose gap may be several eV too narrow.", "r²SCAN+U can choose the wrong magnetic order, or give one to a crystal that really has none."], "structure": {"cell": {"a": 5.224, "c": 13.947}, "sites": [["Mg", "3a", 0, 0, 0], ["Co", "3a", 0, 0, 0.3029], ["Co", "3a", 0, 0, 0.5052], ["F", "9b", 0.0275, 0.3444, 0.5808], ["F", "9b", 0.0648, 0.7131, 0.0706]], "relaxed_in": "r²SCAN+U (U = 2.3 eV on Co)", "starting_structure": "a calculated one from the Alexandria database"}, "values": {"is_altermagnet": false, "largest_spin_moment_within_a_sphere_μB": 2.65}, "ground_state": {"method": "r²SCAN+U", "program": "dft", "energy_above_hull_meV_per_atom": 90, "magnetic_order": "antiferromagnetic"}, "notes_on_the_results": {"notes": ["In the calculated order, spins are parallel out to 2.82 Å, and opposed in all of the Co1–Co2 pairs at 3.53 Å. An element's sites are numbered as they come in the structure. The real crystal's pattern can be another.", "It isn't an altermagnet, since a translation takes one spin's atoms to the other's, which makes the two spins' bands the same at every k-point. None of the orders that were searched is one."]}}